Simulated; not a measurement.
{"formula": "Ca3Zr2SnN6", "space_group": "C2/m", "property": "electronic permittivity and Born charges", "method": {"name": "HSE06 perturbation theory, with the ions held, on the structure from r²SCAN", "program": "dft", "known_error": "In our tests of HSE06 on 19 crystals without moments, the electronic permittivity was typically 2% from the measured one, and at worst 35% too low."}, "notes": ["The indices and the reflectance, at normal incidence, hold well below the gap and above the vibrations, and the polarisability is by Clausius and Mossotti's relation. A single permittivity is a mean over directions, and the single index and the reflectance follow from the mean electronic permittivity. The principal indices are listed lowest first, and the birefringence is their spread.", "Tensors have x along a and y in the plane of a and b, and a Born tensor is that of the atom at its site's listed position, with a row for each direction of the field. An element's sites are numbered in the structure's order.", "The structure's stability wasn't tested in HSE06.", "The values leave out spin–orbit coupling.", "The remaining notes are on the crystal's structure and ground state.", "The gap in r²SCAN is typically 20 to 30% too narrow, by our tests."], "caution": "Some of these results are doubtful; see the notes after them.", "structure": {"cell": {"a": 5.729, "b": 9.921, "c": 5.914, "beta": 108.83}, "sites": [["Ca", "2a", 0, 0, 0], ["Ca", "4g", 0, 0.3338, 0], ["Zr", "4h", 0, 0.1669, 0.5], ["Sn", "2d", 0, 0.5, 0.5], ["N", "4i", 0.235, 0, 0.7184], ["N", "8j", 0.2413, 0.3311, 0.7174]], "relaxed_in": "r²SCAN", "starting_structure": "a calculated one from the Alexandria database"}, "values": {"electronic_permittivity": 7.1, "refractive_index": 2.66, "principal_refractive_indices": [2.459, 2.761, 2.763], "birefringence": 0.304, "reflectance_below_the_gap": 0.206, "electronic_polarisability_Å3_per_formula_unit": 25.5, "electronic_permittivity_tensor": [[7.63, 0, 0], [0, 7.62, 0], [0, 0, 6.05]], "born_charges_e": [{"site": "Ca1", "mean": 2.56, "tensor": [[2.13, 0, -0.17], [0, 2.24, 0], [-0.07, 0, 3.32]]}, {"site": "Ca2", "mean": 2.56, "tensor": [[2.21, 0, 0.08], [0, 2.15, 0], [0.03, 0, 3.32]]}, {"site": "Zr", "mean": 5.25, "tensor": [[6.2, 0, 0], [0, 6.18, 0], [0.03, 0, 3.35]]}, {"site": "Sn", "mean": 4.03, "tensor": [[4.82, 0, 0], [0, 4.83, 0], [-0.04, 0, 2.44]]}, {"site": "N1", "mean": -3.72, "tensor": [[-3.71, 0, -0.28], [0, -4.25, 0], [-0.16, 0, -3.21]]}, {"site": "N2", "mean": -3.69, "tensor": [[-4.09, -0.22, 0.14], [-0.24, -3.81, -0.25], [0.08, -0.14, -3.17]]}]}, "ground_state": {"method": "r²SCAN", "program": "dft", "energy_above_hull_meV_per_atom": 48, "magnetic_order": "none"}, "notes_on_the_results": {"notes": ["Where the gap without exact exchange is narrow or closed, as it is here, HSE06's electronic permittivity can be far off."]}, "run_times": {"this_property": ["HSE06 single point (12 atoms, 3×3×3 k-mesh): 18 s on 16 vCPUs (Intel Xeon).", "HSE06 DFPT permittivity and Born charges with their ground state (12 atoms, 3×3×3 k-mesh, further k-points of its own for the field's response): 3.1 min on 16 vCPUs (Intel Xeon).", "Together these used 55 vCPU-minutes."]}}